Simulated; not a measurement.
{"formula": "TaNb2In", "space_group": "P4/mmm", "property": "relaxed structure and formation energy", "method": {"name": "r²SCAN", "program": "dft", "known_error": "On alloys and other crystals with few anions or none in our tests, it missed measured formation enthalpies by 0.05 eV per atom and volumes by 1.5% on average. Its competing phases and elements may have used any of our builds. Put on one zero, their energies agreed within 0.13 meV per atom in nine of ten, but about one magnetic run in fifty ended in another state."}, "notes": ["A learned potential took the relaxation's first steps, and DFT finished it. No distortion of lower symmetry was looked for, except any that an order of spins or orbitals brings, so the crystal may be unstable against one.", "The values with spin–orbit coupling rest on a further run, with no atom moved. All the others leave it out.", "The hull is built from a list of measured and predicted phases of these elements, in the same method. Most of those were relaxed by a learned potential and then loosely by DFT, which in a few left the potential's cell as it was.", "In our tests the cohesive energies of 22 transition metals missed by 0.4 eV per atom on average, and a compound carries its elements' errors in proportion.", "The states at the Fermi level are averaged over about 0.1 eV.", "The formation energy is relative to bcc Ta, bcc Nb and tetragonal In."], "structure": {"cell": {"a": 4.542, "c": 3.61}, "sites": [["Ta", "1a", 0, 0, 0], ["Nb", "2e", 0, 0.5, 0.5], ["In", "1c", 0.5, 0.5, 0]], "relaxed_in": "r²SCAN", "before_relaxation": {"source": "a calculated one from the Alexandria database", "space_group": "P4/mmm", "cell": {"a": 4.568, "c": 3.612}, "sites": [["Ta", "1a", 0, 0, 0], ["Nb", "2e", 0, 0.5, 0.5], ["In", "1c", 0.5, 0.5, 0]]}}, "values": {"formation_energy_eV_per_atom": -0.035, "energy_above_hull_meV_per_atom": 38, "cohesive_energy_eV_per_atom": 5.84, "band_gap_eV": 0.0, "states_at_fermi_level_per_eV_per_atom": 0.51, "unenhanced_sommerfeld_coefficient_mJ_per_K2_per_mol_of_atoms": 1.19, "density_g_per_cm3": 10.74, "volume_Å3_per_atom": 18.62, "magnetic_order": "none", "formation_energy_with_spin_orbit_eV_per_atom": -0.038, "band_gap_with_spin_orbit_eV": 0.0, "states_at_fermi_level_with_spin_orbit_per_eV_per_atom": 0.53, "dimensions_of_bonding": 3, "is_polar": false, "nearest_neighbours_Å": {"Nb–In": 2.9, "Ta–Nb": 2.9}, "neighbours": {"Ta": "8 Nb at 2.90 Å, 4 In at 3.21 Å and 2 Ta at 3.61 Å", "Nb": "4 Ta at 2.90 Å, 4 In at 2.90 Å and 4 Nb at 3.21 Å", "In": "8 Nb at 2.90 Å and 4 Ta at 3.21 Å"}, "shortest_distances_of_other_pairs_Å": {"In–In": 3.61}, "lowest_mixture_of_other_formulas": [{"formula": "Nb3In", "space_group": "P4/mmm", "share_of_atoms": 0.615, "formation_energy_eV_per_atom": -0.085, "structure_is_from": "Alexandria"}, {"formula": "Ta", "space_group": "P-42_1m", "share_of_atoms": 0.25, "formation_energy_eV_per_atom": -0.01, "lies_below_the_elements_reference": true, "structure_is_from": "the Materials Project"}, {"formula": "Nb2In5", "space_group": "P4/mbm", "share_of_atoms": 0.135, "formation_energy_eV_per_atom": -0.135, "structure_is_by_analogy": true}], "energy_above_that_mixture_meV_per_atom": 38}, "notes_on_the_results": {"notes": ["Another structure of this formula, one from Alexandria in space group P4/mmm too but with its atoms arranged differently, lies 33 meV per atom below the crystal. That structure has a formation energy of −0.068 eV per atom and 18.8 Å³ per atom, and is listed with 4 atoms in its primitive cell. On its own mesh of k-points, that structure's gap is zero in r²SCAN.", "No lower state came from starting with parallel or opposed spins."]}, "run_times": {"relaxation_and_ground_state": ["The learned potential PET-MAD, first guess at the structure, which DFT may not use (4 atoms): 10 s on 4 vCPUs (AMD EPYC).", "r²SCAN single point, 10 runs: from 4 s (4 atoms, 432 k-points, light settings) to 26 s (8 atoms, 216 k-points, spin-polarised, light settings) on 4 vCPUs (Intel Xeon), summing to 1.8 min.", "r²SCAN relaxation (4 atoms, 490 k-points, 6 steps): 20 s on 4 vCPUs (Intel Xeon).", "r²SCAN relaxation (4 atoms, 2,816 k-points, 5 steps): 11 s on 16 vCPUs (Intel Xeon).", "r²SCAN single point with band energies (4 atoms, 588 k-points, bands at 265 k-points): 12 s on 4 vCPUs (Intel Xeon).", "r²SCAN single point with density of states (4 atoms, 2,000 k-points): 18 s on 4 vCPUs (Intel Xeon).", "r²SCAN+SOC single point with density of states (4 atoms, 2,000 k-points): 13 s on 16 vCPUs (Intel Xeon).", "Together these used 18 vCPU-minutes."]}}